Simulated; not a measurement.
{"formula": "Ra2MgRuO6", "space_group": "Fm-3m", "property": "relaxed structure and formation energy", "method": {"name": "r²SCAN", "program": "dft", "known_error": "On oxides and halides in our tests, it missed measured formation enthalpies by 0.07 eV per atom and volumes by 1% on average."}, "notes": ["A learned potential took the relaxation's first steps, and DFT finished it. No distortion of lower symmetry was looked for, except any that an order of spins or orbitals brings, so the crystal may be unstable against one.", "The values with spin–orbit coupling rest on a further run, with no atom moved and the spins started along c. All the others leave it out.", "The hull is built from a list of measured and predicted phases of these elements, in the same method. Most of those were relaxed by a learned potential and then loosely by DFT, which in a few left the potential's cell as it was.", "In our tests the cohesive energies of 22 transition metals missed by 0.4 eV per atom on average, and a compound carries its elements' errors in proportion.", "The states at the Fermi level are averaged over about 0.1 eV.", "The formation energy is relative to bcc Ra, hcp Mg, hcp Ru and O₂ molecules.", "Our list of phases has no other structure of this formula, so none was compared.", "Nearly all the compounds of Ra from which the hull is built are copies of like elements' compounds, so a missing competing phase is likelier than usual.", "Radium has no stable isotope, so this crystal is radioactive.", "Without a U, r²SCAN can turn an insulating oxide or halide with moments into a metal.", "The magnetic orders were compared without spin–orbit coupling, which is strong on Ru, and can change which is lowest.", "r²SCAN can give a metal moments that are too large, or that the real one lacks, and can choose the wrong order."], "caution": "Some of these results are doubtful; see the notes after them.", "values": {"formation_energy_eV_per_atom": -2.269, "energy_above_hull_meV_per_atom": 21, "cohesive_energy_eV_per_atom": 5.07, "band_gap_eV": 0.0, "states_at_fermi_level_per_eV_per_atom": 0.48, "unenhanced_sommerfeld_coefficient_mJ_per_K2_per_mol_of_atoms": 1.14, "density_g_per_cm3": 8.18, "volume_Å3_per_atom": 13.68, "magnetic_order": "antiferromagnetic", "kind_of_order_is_decided_in_this_method": true, "net_moment_μB_per_formula_unit": 0.0, "formation_energy_with_spin_orbit_eV_per_atom": -2.272, "band_gap_with_spin_orbit_eV": 0.0, "states_at_fermi_level_with_spin_orbit_per_eV_per_atom": 0.47, "dimensions_of_bonding": 3, "is_polar": false, "nearest_neighbours_Å": {"Ru–O": 1.94, "Mg–O": 2.15, "Ra–O": 2.89}, "neighbours": {"Ra": "12 O at 2.89 Å [RaO₁₂ cuboctahedron]", "Mg": "6 O at 2.15 Å [MgO₆ octahedron]", "Ru": "6 O at 1.94 Å [RuO₆ octahedron]", "O": "1 Ru at 1.94 Å, 1 Mg at 2.15 Å and 4 Ra at 2.89 Å"}, "shortest_distances_of_other_pairs_Å": {"Ra–Mg": 3.54, "Ra–Ru": 3.54}, "lowest_mixture_of_other_formulas": [{"formula": "Ra3MgRu2O9", "space_group": "P6_3/mmc", "share_of_atoms": 0.75, "formation_energy_eV_per_atom": -2.264, "structure_is_by_analogy": true}, {"formula": "RaO2", "space_group": "I4/mmm", "share_of_atoms": 0.15, "formation_energy_eV_per_atom": -1.966, "structure_is_by_analogy": true}, {"formula": "MgO", "space_group": "Fm-3m", "share_of_atoms": 0.1, "formation_energy_eV_per_atom": -2.973, "structure_is_from": "the Materials Project"}], "energy_above_that_mixture_meV_per_atom": 21}, "structure": {"cell": {"a": 8.179}, "sites": [["Ra", "8c", 0.25, 0.25, 0.25], ["Mg", "4a", 0, 0, 0], ["Ru", "4b", 0.5, 0.5, 0.5], ["O", "24e", 0.2629, 0, 0]], "relaxed_in": "r²SCAN", "before_relaxation": {"source": "a guess, made by putting other elements into another crystal's structure, with its cell estimated from like compounds, by learned potentials and a fit to DFT's volumes", "space_group": "Fm-3m", "cell": {"a": 8.137}, "sites": [["Ra", "8c", 0.25, 0.25, 0.25], ["Mg", "4a", 0, 0, 0], ["Ru", "4b", 0.5, 0.5, 0.5], ["O", "24e", 0.2589, 0, 0]]}}, "notes_on_the_results": {"notes": ["Through its 12 O, Ra shares faces with 6 Ra, 4 Mg and 4 Ru, and corners with 12 Ra. Through its 6 O, Mg shares faces with 8 Ra, and corners with 6 Ru. Through its 6 O, Ru shares faces with 8 Ra, and corners with 6 Mg.", "The relaxed crystal is itself among the listed phases, one built by analogy with a form of Ba₂MgRuO₆.", "The Ru ions lie on a symmetry axis and, by a rough count from the net moment, may have their d level partly filled. Uniform strains that split it led to no clearly lower state, but no run started from a Jahn–Teller distortion that alternates from ion to ion. So r²SCAN could have missed a gap that needs such a distortion, or an order of the orbitals or charges."]}, "run_times": {"relaxation_and_ground_state": ["The learned potential PET-MAD, first guess at the structure, which DFT may not use (10 atoms): 14 s on 4 vCPUs (Intel Xeon).", "r²SCAN single point, 14 runs: from 5 s (10 atoms, 6×6×6 k-mesh, light settings) to 38 s (20 atoms, 108 k-points, spin-polarised, light settings) on 4 vCPUs (Intel Xeon), summing to 4.5 min.", "r²SCAN single point, 3 runs (20 atoms, spin-polarised): from 17 s (64 k-points, light settings) to 29 s (432 k-points) on 16 vCPUs (Intel Xeon), summing to 64 s.", "r²SCAN relaxation, 2 runs (spin-polarised): 19 s (10 atoms, 7×7×7 k-mesh, 5 steps) and 68 s (20 atoms, 196 k-points, 6 steps) on 16 vCPUs (Intel Xeon).", "r²SCAN single point with band energies (20 atoms, 432 k-points, bands at 98 k-points, spin-polarised): 61 s on 16 vCPUs (Intel Xeon).", "r²SCAN single point with density of states (20 atoms, 64 k-points, 512-point k-mesh for the density of states, spin-polarised): 16 s on 16 vCPUs (Intel Xeon).", "r²SCAN+SOC single point with density of states (20 atoms, 64 k-points, 512-point k-mesh for the density of states): 8.5 min on 16 vCPUs (Intel Xeon).", "Together these used 3.6 vCPU-hours."]}}